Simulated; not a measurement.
{"material": "amorphous Mg₀.₉Ba₀.₁O₁ on monolayer MoS₂", "family": "amorphous insulators on monolayer channels", "design": {"channel": "MoS2", "host": "Mg", "guest": "Ba", "share": 0.1, "nitrogen": 0}, "what": "one periodic stack of amorphous Mg₀.₉Ba₀.₁O₁ and monolayer MoS₂, with two interfaces", "formula": "Ba7Mg63Mo12H8O74S24", "method": "A stack is periodic, with one perfect trigonal prismatic sheet of 12 formula units between the two faces of a film of the insulator. The film was melted and quenched alone by the learned potential PET-MAD, with every mass set to 25 u, and four hydrogens on each face, which extra anions balance (two H₂O in an oxide). Restraints kept it within 21 Å, the anions apart, and each hydrogen on an anion near its face. That potential, with D3's dispersion, laid the sheet on the film and set the stack's height. Then r²SCAN+rVV10 relaxed its atoms for up to about eight steps at Γ, and r²SCAN at one other k-point lined up the sheet and the film's middle by the potentials at their atoms. The insulator's edges are medians over 6 cells of the glass alone, which PET-MAD quenched and r²SCAN relaxed. They are from PBE0 with 1/ε∞ of exact exchange, in one snapshot of PET-MAD's zero-point and 300 K vibrations. The sheet is cut from the 2H crystal, as r²SCAN+rVV10 relaxes that. Its edges are the free sheet's in HSE06, each moved as spin–orbit coupling moves r²SCAN's. The code is our DFT code, but for the crystal, the spin–orbit shifts and the glass's ε∞, which are VASP's.", "check_against_measurements": {"summary": "This method failed its check, against 20 barriers for holes by photoemission on MoS₂ and WS₂ of one or more layers. A change of insulator was 1.31 eV off (root mean square), where 0.5 was allowed and predicting no change gives 1.28. The values were 1.0 eV off, and the worst, one each of TiO₂ and ZnO, 2.5 eV. Three changes of channel on silica were 0.95 eV off, against 0.57. Six conduction edges by internal photoemission were from 0.4 eV too low to 1.4 eV too high. These figures are from before hydrogen was tethered to the anions in the melt. The channel's gap, which the barrier for electrons subtracts, is unchecked, as are the density, the permittivity and the bonds.", "properties": {}}, "caveats": ["The barriers rest on the dipoles of the film's faces, which the potential and the assumed amount of hydrogen set, and the standard errors leave that out. The potential feels no long-range field, and nothing keeps a film unpolarised. So a stack's barriers are for the film's middle, between faces whose own can differ by 2 eV. An insulator that is grown on a sheet may meet it quite differently, and its screening of the sheet's gap isn't included.", "A stack has a gap if r²SCAN gives it over 0.3 eV at its one k-point. The others are averaged in, and the mean is unsound if they are the majority.", "By our own rule, a cell is partly crystallised if its cations' strongest Bragg peak is over half a perfect crystal's. Glassy ones have 0.15 to 0.4 of it, and some lie between.", "The hybrid's gaps of these glasses can miss those of real films by about 2 eV either way. Silica's is 9.9 eV against a measured 8.9 (Afanas'ev and Stesmans, 2000).", "The quick quench leaves defects in some films, such as molecules of water, or silicon with under four anions."], "this_stack": {"electron_barrier_ev": 3.017, "hole_barrier_ev": 0.418, "r2scan_gap_at_one_k_point_ev": 1.08}, "mean_of_all_stacks": {"electron_barrier_ev": 3.234, "hole_barrier_ev": 0.196, "percent_with_a_gap": 68.75}, "partly_crystallised": false, "strongest_bragg_peak_of_the_cations": 0.263, "closest_pair_across_without_hydrogen": {"atoms": "S–O", "angstrom": 2.69}, "hydrogens_on_no_anion": 0, "oxygens_with_two_or_more_hydrogens": 0, "quench_ps": 15.6, "structure_from_learned_potential": {"lattice_angstrom": [[11.0, 0.0, 0.0], [-5.5, 9.526, 0.0], [0.0, 0.0, 26.795]], "sites_fractional": [["Mo", 0.1756, 0.691, 0.0526], ["S", 0.8412, 0.3542, 0.9947], ["S", 0.8416, 0.3549, 0.1108], ["Mo", 0.3416, 0.0195, 0.0525], ["S", 0.008, 0.6876, 0.9948], ["S", 0.0083, 0.6866, 0.1113], ["Mo", 0.1765, 0.1867, 0.0526], ["S", 0.841, 0.8506, 0.9971], ["S", 0.8421, 0.8528, 0.112], ["Mo", 0.3445, 0.5212, 0.053], ["S", 0.0079, 0.1867, 0.9958], ["S", 0.0097, 0.1883, 0.1106], ["Mo", 0.5088, 0.854, 0.0535], ["S", 0.178, 0.5237, 0.9963], ["S", 0.176, 0.5246, 0.109], ["Mo", 0.5084, 0.3537, 0.0523], ["S", 0.174, 0.0188, 0.9949], ["S", 0.1763, 0.0207, 0.1111], ["Mo", 0.6744, 0.6855, 0.0541], ["S", 0.3419, 0.3538, 0.9943], ["S", 0.3427, 0.3533, 0.1107], ["Mo", 0.8411, 0.0192, 0.0538], ["S", 0.5107, 0.6886, 0.9954], ["S", 0.5081, 0.6872, 0.1118], ["Mo", 0.6758, 0.1876, 0.0528], ["S", 0.3437, 0.8545, 0.9947], ["S", 0.3419, 0.8549, 0.111], ["Mo", 0.8415, 0.5205, 0.0528], ["S", 0.5087, 0.1865, 0.9946], ["S", 0.5081, 0.1871, 0.1097], ["Mo", 0.009, 0.8526, 0.0537], ["S", 0.6752, 0.5213, 0.995], ["S", 0.6741, 0.5184, 0.1112], ["Mo", 0.0074, 0.3546, 0.0527], ["S", 0.6753, 0.0197, 0.9954], ["S", 0.6756, 0.0218, 0.1117], ["Ba", 0.0607, 0.8649, 0.6822], ["O", 0.7335, 0.8392, 0.3133], ["O", 0.1992, 0.2663, 0.6749], ["O", 0.3197, 0.622, 0.6497], ["O", 0.5733, 0.2937, 0.325], ["Mg", 0.3262, 0.9168, 0.8148], ["Mg", 0.9613, 0.0693, 0.4658], ["O", 0.4389, 0.4695, 0.6052], ["Mg", 0.7337, 0.7783, 0.6494], ["O", 0.9751, 0.9619, 0.796], ["Ba", 0.6127, 0.5098, 0.5314], ["O", 0.1659, 0.3933, 0.2092], ["Mg", 0.7399, 0.1121, 0.4358], ["O", 0.4506, 0.973, 0.5802], ["Mg", 0.866, 0.8427, 0.2646], ["Mg", 0.8646, 0.5352, 0.6071], ["Mg", 0.5303, 0.2189, 0.8136], ["O", 0.7568, 0.8848, 0.7112], ["Mg", 0.8717, 0.0696, 0.6739], ["Mg", 0.61, 0.4291, 0.266], ["Mg", 0.6597, 0.4353, 0.3792], ["O", 0.0836, 0.5269, 0.4489], ["Mg", 0.0047, 0.9409, 0.8711], ["Mg", 0.0009, 0.7144, 0.8209], ["O", 0.4473, 0.4462, 0.2927], ["O", 0.2444, 0.2651, 0.778], ["O", 0.6755, 0.3462, 0.6079], ["O", 0.8503, 0.6809, 0.871], ["Mg", 0.7955, 0.2736, 0.7683], ["O", 0.3631, 0.5327, 0.8424], ["O", 0.9416, 0.2034, 0.4239], ["O", 0.8659, 0.9859, 0.899], ["O", 0.7746, 0.9976, 0.4994], ["O", 0.5376, 0.66, 0.4759], ["O", 0.9968, 0.8355, 0.3184], ["Mg", 0.9864, 0.7467, 0.5403], ["O", 0.5831, 0.9781, 0.3942], ["Mg", 0.2601, 0.8233, 0.571], ["Mg", 0.6718, 0.5102, 0.8386], ["Ba", 0.1947, 0.2453, 0.5797], ["O", 0.0916, 0.5957, 0.3046], ["O", 0.1371, 0.1525, 0.8722], ["O", 0.7982, 0.406, 0.7184], ["O", 0.1579, 0.1247, 0.4754], ["Mg", 0.5797, 0.6411, 0.3097], ["O", 0.8775, 0.901, 0.4184], ["O", 0.3436, 0.0755, 0.7671], ["Mg", 0.9279, 0.6291, 0.3093], ["Mg", 0.4113, 0.9896, 0.3809], ["O", 0.8782, 0.3088, 0.2358], ["Mg", 0.1294, 0.3112, 0.7349], ["O", 0.4965, 0.4309, 0.7118], ["O", 0.8586, 0.2012, 0.837], ["Mg", 0.8134, 0.7712, 0.3636], ["Mg", 0.73, 0.8086, 0.4683], ["Mg", 0.3228, 0.7101, 0.716], ["O", 0.5751, 0.2639, 0.227], ["O", 0.2837, 0.4098, 0.4042], ["Mg", 0.0853, 0.5206, 0.5273], ["Mg", 0.5334, 0.226, 0.47], ["Mg", 0.3783, 0.258, 0.3163], ["Mg", 0.1339, 0.5972, 0.639], ["Mg", 0.8797, 0.4639, 0.4549], ["O", 0.7232, 0.2708, 0.4623], ["O", 0.1517, 0.8936, 0.8431], ["O", 0.4783, 0.3534, 0.8367], ["O", 0.0545, 0.3918, 0.8954], ["Ba", 0.0929, 0.8701, 0.425], ["Mg", 0.4651, 0.0641, 0.7141], ["O", 0.6104, 0.1068, 0.7695], ["Mg", 0.9135, 0.4012, 0.854], ["Mg", 0.7126, 0.5388, 0.7257], ["Mg", 0.1146, 0.364, 0.4488], ["Mg", 0.976, 0.565, 0.7408], ["Mg", 0.6584, 0.0543, 0.8375], ["Mg", 0.4182, 0.6401, 0.5886], ["Mg", 0.5589, 0.9319, 0.6281], ["Mg", 0.1355, 0.2228, 0.2411], ["O", 0.6386, 0.6035, 0.3754], ["O", 0.7365, 0.3713, 0.8248], ["O", 0.9631, 0.4288, 0.6205], ["O", 0.3769, 0.7754, 0.7938], ["O", 0.2765, 0.5134, 0.7426], ["Mg", 0.618, 0.9351, 0.741], ["Mg", 0.4262, 0.4604, 0.7788], ["O", 0.0708, 0.3346, 0.5222], ["O", 0.247, 0.7825, 0.385], ["O", 0.1368, 0.6871, 0.7034], ["O", 0.0415, 0.5569, 0.8094], ["Mg", 0.3339, 0.2287, 0.7157], ["O", 0.4248, 0.6895, 0.3226], ["O", 0.8934, 0.6864, 0.7573], ["Mg", 0.4836, 0.5284, 0.422], ["Mg", 0.3035, 0.4733, 0.3304], ["O", 0.4371, 0.2185, 0.5354], ["Ba", 0.3881, 0.778, 0.466], ["Mg", 0.2999, 0.2293, 0.4215], ["Mg", 0.559, 0.4106, 0.6447], ["O", 0.7669, 0.62, 0.2721], ["Mg", 0.231, 0.5743, 0.8084], ["Mg", 0.2818, 0.0604, 0.5041], ["Mg", 0.8104, 0.1053, 0.2357], ["Mg", 0.3491, 0.4734, 0.6749], ["O", 0.9221, 0.2011, 0.7349], ["Mg", 0.2993, 0.3336, 0.8571], ["O", 0.0653, 0.7237, 0.6048], ["O", 0.5131, 0.3688, 0.4351], ["Ba", 0.8112, 0.2274, 0.5509], ["O", 0.9032, 0.54, 0.5253], ["O", 0.626, 0.6237, 0.7897], ["Mg", 0.5182, 0.717, 0.82], ["Mg", 0.9871, 0.1902, 0.8915], ["Mg", 0.7954, 0.8027, 0.773], ["O", 0.6569, 0.0394, 0.2788], ["O", 0.8326, 0.7754, 0.5227], ["Mg", 0.5962, 0.8959, 0.3293], ["O", 0.7528, 0.6085, 0.6518], ["Mg", 0.0834, 0.5899, 0.3814], ["O", 0.8802, 0.5529, 0.3847], ["Mg", 0.8886, 0.0746, 0.7927], ["O", 0.3738, 0.0639, 0.4408], ["Mg", 0.0659, 0.4355, 0.2615], ["O", 0.6125, 0.7974, 0.599], ["O", 0.9486, 0.0451, 0.2424], ["O", 0.366, 0.9664, 0.307], ["Ba", 0.9672, 0.1063, 0.3445], ["O", 0.1728, 0.865, 0.5151], ["O", 0.231, 0.1199, 0.3591], ["O", 0.2609, 0.1407, 0.2559], ["O", 0.4208, 0.1682, 0.6633], ["O", 0.4882, 0.0524, 0.8617], ["O", 0.912, 0.9634, 0.6213], ["Mg", 0.5512, 0.1314, 0.2831], ["O", 0.129, 0.3298, 0.3018], ["O", 0.735, 0.1111, 0.6422], ["Mg", 0.1839, 0.0786, 0.8061], ["O", 0.2706, 0.6573, 0.5505], ["O", 0.4719, 0.8986, 0.6941], ["Mg", 0.291, 0.7575, 0.315], ["O", 0.6836, 0.9073, 0.8073], ["Mg", 0.7928, 0.3035, 0.659], ["Mg", 0.1937, 0.9805, 0.3067], ["Mg", 0.493, 0.1611, 0.5968], ["Mg", 0.7904, 0.9026, 0.5617], ["H", 0.3226, 0.147, 0.2292], ["H", 0.799, 0.3225, 0.2308], ["H", 0.1653, 0.4132, 0.1746], ["H", 0.5699, 0.2489, 0.1916], ["H", 0.8615, 0.6673, 0.9058], ["H", 0.7881, 0.9282, 0.9201], ["H", 0.1177, 0.4569, 0.9196], ["H", 0.4622, 0.0592, 0.8954]]}, "structure_after_r2scan": {"lattice_angstrom": [[11.0, 0.0, 0.0], [-5.5, 9.526, 0.0], [0.0, 0.0, 26.795]], "sites_fractional": [["Mo", 0.1139, 0.6989, 0.0521], ["S", 0.781, 0.3655, 0.9923], ["S", 0.7797, 0.3636, 0.1091], ["Mo", 0.2797, 0.0308, 0.051], ["S", 0.9472, 0.6988, 0.9941], ["S", 0.9456, 0.6972, 0.1103], ["Mo", 0.1142, 0.1976, 0.0506], ["S", 0.7764, 0.8607, 0.9947], ["S", 0.7793, 0.864, 0.1111], ["Mo", 0.2795, 0.5309, 0.0515], ["S", 0.9449, 0.1965, 0.9935], ["S", 0.9473, 0.198, 0.109], ["Mo", 0.4464, 0.864, 0.0519], ["S", 0.1142, 0.5343, 0.9934], ["S", 0.1132, 0.5321, 0.1097], ["Mo", 0.4469, 0.3638, 0.0501], ["S", 0.1118, 0.0287, 0.993], ["S", 0.1142, 0.0323, 0.1097], ["Mo", 0.612, 0.6964, 0.053], ["S", 0.2802, 0.3656, 0.9921], ["S", 0.282, 0.3635, 0.1084], ["Mo", 0.7791, 0.0293, 0.0517], ["S", 0.4473, 0.6978, 0.9937], ["S", 0.4444, 0.6966, 0.1106], ["Mo", 0.6138, 0.1977, 0.0504], ["S", 0.2803, 0.8637, 0.9932], ["S", 0.2805, 0.8659, 0.1101], ["Mo", 0.7797, 0.5305, 0.0515], ["S", 0.4462, 0.1964, 0.9918], ["S", 0.4468, 0.1979, 0.1085], ["Mo", 0.9455, 0.8645, 0.0522], ["S", 0.6144, 0.533, 0.993], ["S", 0.6119, 0.5276, 0.11], ["Mo", 0.9472, 0.3658, 0.051], ["S", 0.6132, 0.0291, 0.9929], ["S", 0.6134, 0.0322, 0.1098], ["Ba", 0.0685, 0.8533, 0.6839], ["O", 0.7483, 0.8471, 0.3138], ["O", 0.2219, 0.2624, 0.6762], ["O", 0.3252, 0.6095, 0.6493], ["O", 0.5897, 0.2998, 0.3232], ["Mg", 0.3489, 0.9109, 0.8139], ["Mg", 0.9759, 0.0833, 0.469], ["O", 0.4551, 0.4669, 0.606], ["Mg", 0.7395, 0.7689, 0.6587], ["O", 0.9888, 0.9525, 0.8005], ["Ba", 0.6251, 0.5069, 0.5316], ["O", 0.1591, 0.3893, 0.2016], ["Mg", 0.756, 0.1432, 0.4207], ["O", 0.463, 0.9698, 0.583], ["Mg", 0.88, 0.8495, 0.265], ["Mg", 0.879, 0.5329, 0.606], ["Mg", 0.5472, 0.2098, 0.816], ["O", 0.7612, 0.8794, 0.7232], ["Mg", 0.8718, 0.0588, 0.6788], ["Mg", 0.6271, 0.4365, 0.2647], ["Mg", 0.6743, 0.436, 0.38], ["O", 0.1005, 0.5329, 0.4466], ["Mg", 0.0315, 0.9286, 0.8732], ["Mg", 0.0214, 0.699, 0.8232], ["O", 0.4606, 0.4518, 0.2883], ["O", 0.2631, 0.2583, 0.7809], ["O", 0.6909, 0.3473, 0.6061], ["O", 0.8719, 0.6703, 0.8724], ["Mg", 0.8087, 0.2577, 0.7692], ["O", 0.3647, 0.5188, 0.8494], ["O", 0.9539, 0.2077, 0.4212], ["O", 0.8934, 0.9685, 0.9055], ["O", 0.8089, 0.0001, 0.5116], ["O", 0.5571, 0.6687, 0.4746], ["O", 0.0115, 0.8465, 0.3184], ["Mg", 0.0035, 0.7448, 0.5412], ["O", 0.5955, 0.9908, 0.3887], ["Mg", 0.2753, 0.8201, 0.571], ["Mg", 0.6959, 0.4999, 0.8398], ["Ba", 0.2089, 0.2517, 0.5798], ["O", 0.1018, 0.6022, 0.3021], ["O", 0.1673, 0.139, 0.8769], ["O", 0.807, 0.3898, 0.7206], ["O", 0.1722, 0.1274, 0.4739], ["Mg", 0.5946, 0.6472, 0.3064], ["O", 0.8875, 0.9053, 0.4221], ["O", 0.3633, 0.0702, 0.7679], ["Mg", 0.9406, 0.6407, 0.309], ["Mg", 0.4196, 0.9952, 0.3786], ["O", 0.8905, 0.3166, 0.229], ["Mg", 0.1475, 0.3018, 0.7363], ["O", 0.5166, 0.43, 0.7139], ["O", 0.8781, 0.184, 0.8392], ["Mg", 0.8165, 0.7766, 0.3673], ["Mg", 0.7516, 0.8182, 0.4765], ["Mg", 0.334, 0.699, 0.7143], ["O", 0.5879, 0.2704, 0.2244], ["O", 0.2988, 0.4139, 0.4011], ["Mg", 0.1041, 0.5215, 0.5257], ["Mg", 0.5462, 0.23, 0.469], ["Mg", 0.3956, 0.2673, 0.3155], ["Mg", 0.1418, 0.5899, 0.6403], ["Mg", 0.8993, 0.4779, 0.454], ["O", 0.7378, 0.2884, 0.4546], ["O", 0.1723, 0.8805, 0.8428], ["O", 0.5009, 0.3478, 0.8387], ["O", 0.0742, 0.3723, 0.9015], ["Ba", 0.1049, 0.8755, 0.4248], ["Mg", 0.4895, 0.0628, 0.7153], ["O", 0.6239, 0.0907, 0.7749], ["Mg", 0.9373, 0.384, 0.8557], ["Mg", 0.7289, 0.5243, 0.726], ["Mg", 0.13, 0.3702, 0.4456], ["Mg", 0.9867, 0.5476, 0.7433], ["Mg", 0.6755, 0.0526, 0.8444], ["Mg", 0.4333, 0.6393, 0.5896], ["Mg", 0.5722, 0.9299, 0.6308], ["Mg", 0.1508, 0.2311, 0.239], ["O", 0.6474, 0.6001, 0.3713], ["O", 0.757, 0.3546, 0.829], ["O", 0.974, 0.4235, 0.6203], ["O", 0.4053, 0.7698, 0.7944], ["O", 0.2989, 0.5073, 0.7439], ["Mg", 0.5994, 0.899, 0.7541], ["Mg", 0.4446, 0.4556, 0.7799], ["O", 0.0844, 0.3334, 0.5185], ["O", 0.2602, 0.7886, 0.3825], ["O", 0.1461, 0.6736, 0.7064], ["O", 0.061, 0.5419, 0.8116], ["Mg", 0.3548, 0.2243, 0.7166], ["O", 0.4378, 0.6955, 0.3182], ["O", 0.9008, 0.6658, 0.7629], ["Mg", 0.4997, 0.5347, 0.421], ["Mg", 0.3191, 0.4804, 0.328], ["O", 0.452, 0.217, 0.5353], ["Ba", 0.4034, 0.7846, 0.4648], ["Mg", 0.3168, 0.2328, 0.4212], ["Mg", 0.5742, 0.4057, 0.6455], ["O", 0.7821, 0.6289, 0.2683], ["Mg", 0.2527, 0.57, 0.8068], ["Mg", 0.2941, 0.0611, 0.5039], ["Mg", 0.8311, 0.1155, 0.2362], ["Mg", 0.3664, 0.4686, 0.6753], ["O", 0.9403, 0.196, 0.7367], ["Mg", 0.3202, 0.3208, 0.8579], ["O", 0.0825, 0.7213, 0.6058], ["O", 0.5253, 0.3733, 0.4351], ["Ba", 0.8224, 0.2265, 0.5484], ["O", 0.9223, 0.5395, 0.5253], ["O", 0.6359, 0.6154, 0.7984], ["Mg", 0.5329, 0.7017, 0.8318], ["Mg", 0.0098, 0.1716, 0.8885], ["Mg", 0.8091, 0.7848, 0.7802], ["O", 0.6703, 0.0466, 0.2747], ["O", 0.8425, 0.7648, 0.5296], ["Mg", 0.6088, 0.9033, 0.3255], ["O", 0.7713, 0.6052, 0.656], ["Mg", 0.0979, 0.5974, 0.3794], ["O", 0.8969, 0.5645, 0.3837], ["Mg", 0.8881, 0.0513, 0.7892], ["O", 0.3875, 0.0678, 0.4401], ["Mg", 0.0747, 0.4408, 0.26], ["O", 0.6257, 0.7919, 0.6061], ["O", 0.9653, 0.0514, 0.2408], ["O", 0.3786, 0.9707, 0.3035], ["Ba", 0.9988, 0.109, 0.3455], ["O", 0.1886, 0.864, 0.5146], ["O", 0.2511, 0.1249, 0.3577], ["O", 0.2765, 0.1501, 0.2541], ["O", 0.4544, 0.1753, 0.6658], ["O", 0.4988, 0.044, 0.8647], ["O", 0.9206, 0.9466, 0.6331], ["Mg", 0.5625, 0.1355, 0.2806], ["O", 0.1436, 0.3379, 0.2987], ["O", 0.7491, 0.108, 0.6419], ["Mg", 0.2005, 0.0678, 0.806], ["O", 0.2906, 0.6581, 0.5483], ["O", 0.4844, 0.8901, 0.6972], ["Mg", 0.3031, 0.7629, 0.3127], ["O", 0.6937, 0.8941, 0.8222], ["Mg", 0.8037, 0.2993, 0.6578], ["Mg", 0.2089, 0.9868, 0.3038], ["Mg", 0.5078, 0.1599, 0.5969], ["Mg", 0.8108, 0.8963, 0.5711], ["H", 0.3437, 0.1614, 0.2286], ["H", 0.8065, 0.3237, 0.2301], ["H", 0.0936, 0.3731, 0.1751], ["H", 0.5872, 0.2575, 0.1891], ["H", 0.8804, 0.6588, 0.9076], ["H", 0.806, 0.9176, 0.8872], ["H", 0.1727, 0.4427, 0.8994], ["H", 0.4602, 0.0461, 0.8967]]}, "definitions": "The barrier for holes is the channel's valence edge less the insulator's, and that for electrons is the insulator's conduction edge less the channel's. By our own rule, the glass's valence edge passes over one filled level for every 20 anions, which in oxides usually puts it 0.2 to 0.7 eV under the highest, and with nitrogen can put it further. Its conduction edge passes over up to as many empty levels that are spread over fewer than ten atoms.", "run_times": ["r²SCAN and HSE06 on the channel in our DFT code, 2 runs (3 to 12 atoms): 8 to 30 s each on 16 vCPUs (AMD EPYC, Intel Xeon).", "melt, quench and vibrations of the glass with PET-MAD, 6 runs (126 atoms): 1,960 to 3,613 s each on 4 vCPUs (AMD EPYC).", "r²SCAN relaxation of the glass in our DFT code, 6 runs (126 atoms): 153 to 312 s each on 16 vCPUs (AMD EPYC, Intel Xeon).", "levels of the glass in our DFT code, once with HSE06 and twice with dielectric-dependent PBE0, 6 runs (126 atoms): 444 to 692 s each on 16 vCPUs (AMD EPYC).", "melt and quench of the film with PET-MAD, 16 runs (152 atoms): 1,281 to 3,345 s each on 4 vCPUs (AMD EPYC, Intel Xeon).", "relaxation of the sheet on the film with PET-MAD and D3, 16 runs (188 atoms): 494 to 800 s each on 4 vCPUs (AMD EPYC).", "r²SCAN+rVV10 relaxation of the stack in our DFT code, 16 runs (188 atoms): 93 to 398 s each on 16 vCPUs (AMD EPYC, Intel Xeon)."]}